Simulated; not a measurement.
{"film": "amorphous In–Ga oxide (In:Ga = 1:1)", "defect": "a proton", "series": "Protons in whole cells of amorphous In–Ga–Zn oxides, from film to film", "method": "Plane-wave PAW DFT in our DFT code, at the one k-point (¼, ¼, ¼) and at the film's own fixed lattice. r²SCAN found the structures, with the middle of a smooth cutoff at 330 eV in the searches and then at 540 eV. HSE06, DD-PBE0 and HISS are single points at those structures, at 510 eV. DD-PBE0 has 1/ε∞ = 0.275 of exact exchange, by the film's calculated ε∞, and HISS is a double range-separated hybrid. An even number of electrons was relaxed without spin, and then tested for a lower magnetic state in r²SCAN, but not in the hybrids. \"HSE06, relaxed\" has each structure converged again in HSE06. The search alone was at the k-point (½, ½, ½). A site is named by the metals about its O in the perfect film. The proton was relaxed from three starts on every O, and from more on the lower ones, with no anneal of the film. The hydride was relaxed in holes throughout the cell, and again about the lowest. A minimum or a hop wasn't kept if its atoms that move over 0.5 Å are 20 or more, and form a chain across the cell, and so join their own images. A glass can relax for good when it's disturbed. So at low or limiting minima the defect was undone and the film relaxed, and any gain of over 0.05 eV was added back there, and at each minimum that is nearer to that film than to the first. That test can miss a gain, so a low site may still owe some of its depth to one. It can also find a gain that a form hadn't taken, which puts that form too high. At −1, H was also searched throughout the cell as a hydroxyl beside two electrons that metals trap, mostly by drawing two metals together as the O between them made way. That search was at (¼, ¼, ¼), and passed over any form whose undoing left the glass itself lower. Each such form has its own correction for images. It had no hops, so how fast it arises is unknown. Hops between those minima were then tried in rounds, the likeliest to carry the flow first, by nudged elastic bands or from guessed saddles, and each saddle was converged and relaxed down both sides. It gets the lesser of their gains, and lies no lower than either. A converged elastic band also joins its own ends, at its top, and a low one that failed to was run longer, with twice the images. A band can step over a narrow saddle or a gain, or pass through a minimum or a hop that spans the cell, and so may join its ends too low. The search paired only minima whose O lie within 3.5 Å in the perfect film, and tried at most two hops between two O. But the film can shift two O together, so a last stage also allowed pairs whose O lie further apart, and any hop that was guessed to be low. It tried those that were likely to lower the way across, in up to six rounds. The long-range barrier is the top of the lowest way that was found from a site to its own periodic image, over the cell's lowest site, without the zero-point energy. The diffusivity D is that of one defect in equilibrium on the whole periodic network, as the mean of three axes. The search aims at the lowest way in any direction, so D is often that of one channel, which repeats from cell to cell. Rates are from harmonic transition-state theory with quantum modes and no thermal expansion, times Skodje and Truhlar's tunnelling factor for a parabolic barrier. A prefactor is one saddle's rate divided by exp(−barrier/kT), so it includes the zero-point energy, which the barrier leaves out. Every method's rate has r²SCAN's prefactor, in which any other mode within 15 cm⁻¹ of zero counts as 15. The modes are the whole cell's, at the search's settings. A site's share of the time includes its vibrations' free energy, and a rate from the lowest site counts only for that site's share. Only the sites and saddles that matter most were converged at 540 eV, and have their own hybrids and modes. The rest keep the search's energies, moved as those moved on average, though a hybrid can reorder them by a few tenths of an eV. A linear fit of ours, of the hybrids' energies to interatomic distances, then picked any further minima of charge +1 that a hybrid might put under the lowest, and up to three of those were converged too. One was passed over if it lay in another relaxed film, or if its own or a neighbour's undoing showed a gain in r²SCAN, or by that fit one of over half its depth in a hybrid. No value is the fit's. It also picked saddles to converge, where their assumed heights made a hybrid's way across seem too low or too high. A step's free energy is never taken as lower than that of either end. Where unconverged minima more than halved D in that way, the weightiest were converged too. A missed hop would make D too low, and a missed deeper site too high. A real film also has rarer and deeper sites than one cell, and other defects that trap, so fewer defects should move more slowly there. A formation energy has the Fermi level at the same method's conduction edge, with the atoms at rest, counts O from ½O₂ and H from ½H₂, and has Kumagai and Oba's correction for a charge's images, as the mean over the cell's converged structures at that charge. The level is the Fermi level at which the lowest forms that were found at the two charges tie, wherever they lie in the cell. It's counted from that edge, so one in the gap is negative. D at the edge is for the Fermi level at the conduction edge, if the proton freely becomes the cell's lowest hydride or, where that was searched, its lowest hydroxyl beside two trapped electrons, which are assumed not to move. It counts H's own three modes in each. A hydride can in fact hop, which may raise it by several decades where the (+1/−1) level is in the gap, while a lower form at −1 would lower it. In, Ga and Zn count as bonded to O within 2.65, 2.35 and 2.5 Å, and to H within 2.45, 2.2 and 2.25. A bond to O is broken or made if it passes that by 0.15 Å on both sides.", "film's_making": "The film is modelled by 8 cubic, periodic and stoichiometric cells of 180 atoms, with no surface and no hydrogen of their own. A learned potential cooled each from a melt, at 10 K/ps from 1,900 to 700 K, at no pressure. r²SCAN relaxed the cells to zero pressure, though a cube keeps a shear stress of about 1 GPa, and aged them: it put a vacancy (neutral, and +2) or a proton at each O, or a hydride beside each metal atom, relaxed, undid that and relaxed again, and kept any form that was over 0.04 eV lower with no O–O or metal–metal bond. A wider search can still find lower ones. A sputtered or ALD film isn't made so, and its structure may differ.", "known_errors": "In six cells of different compositions, r²SCAN's search went on with more starts at every O and about 70% more hops, but within its limits on which minima it pairs. That moved the barrier by at most 0.04 eV (3%), and D at 300 °C by at most 0.4 of a decade. An anneal by a learned potential, of 32 ps at up to 900 K, then led to a deeper site in two, by 0.12 and 0.18 eV (9 and 15% of the barrier, and about a decade in D), or in all six, by up to 0.5, if changes that span the cell count. In 14 cells the lowest site and the two weightiest saddles were converged again in a cell eight times as large, in r²SCAN at the lower cutoff and with no new search. The heights of 27 saddles moved by 0.12 eV (root mean square; 9% of the mean barrier), and by up to 0.3, while 1 didn't converge. None of those cells was of lowered density. Some of a site's depth in a hybrid may be a gain of the film's that r²SCAN lacks. The remaining tests were of single hops in such films. At the full cutoff and with opposite finite differences, 12 hops' r²SCAN prefactors moved by 0.08 of a decade (root mean square; 20%), but the harmonic approximation itself wasn't tested. At the same structures, 31 r²SCAN barriers differed in VASP by 0.05 eV (root mean square; 6%). Against the RPA at the same structures, 36 barriers of defects with H were on average 12% lower in r²SCAN, and 7 to 8% in HSE06 and DD-PBE0, while HISS's scattered by 12%. For 24 of bare vacancies, the root mean square difference was 5% in HSE06 and DD-PBE0, 10% in r²SCAN and 14% in HISS.", "lab_check": "For H⁺ in crystalline In₂O₃, HSE06's diffusivity at 450 °C was 6 times the measured one, within our bar of 30 times, but its activation energy was 44% (0.21 eV) too high, which misses our bar of 25%. In amorphous InGaZnO₄, HSE06's diffusivity (a geometric mean of eight cells) was off from four measured ones by a factor of 12 (from the logarithms' root mean square), within the bar of 30, being about 12 times too low at 100 °C and 19 times too high at 400. Its activation energy was 54% (0.44 eV) over the slope through those four, which misses the bar of 25%, and the other methods' were 46 to 68% over. The search was widened after the first comparison, in which HSE06 had a factor of 14 and 61%. The four are from one study, by way of a later paper's figure, of films rich in H whose ratio we took to be 1:1:1, and don't lie on one line: deuterium's slope up to 200 °C is 0.89 eV, and H's from 300 °C is 1.29. In crystalline ZnO, where we set no bar as measured slopes disagree, HSE06's diffusivity at 300 °C was about 85 times two measured ones, which traps may lower. Models of films' anneals and transistors' drift that were built on like calculations have missed their tests against measurements.", "cell": {"name": "cell 1", "atoms": "In36 Ga36 O108", "side_Å": 13.14, "film's_density_g/cm³": 6.02, "defects_per_cm³": "4e+20"}, "search": "480 relaxations and 374 tried hops (14 of them in the last stage) gave 352 minima and 314 saddles that were kept. Of those, 7 sites and 23 tops were converged at 540 eV and kept, which in r²SCAN at 300 °C have 97% of the defect's time and 94% of the resistance. The main ones are given.", "lowest_sites": [{"site": "O 150 (In2Ga)", "hydrogen": [{"nearest_O_Å": 0.997, "next_O_Å": 1.66, "between_those_O_Å": 2.65, "nearest_O's_metals": "In at 2.06 Å (5 O), In at 2.15 Å (5 O)", "Bader_charge_e": 0.62}], "film's_change": {"furthest_move": "O by 0.60 Å", "move_over_0.5_Å": "1 O", "bonds_broken": "1 Ga–O"}, "over_the_lowest_eV": {"r²SCAN": 0.0, "HSE06": 0.06, "DD-PBE0": 0.09, "HISS": 0.3, "HSE06, relaxed": 0.06}, "share_of_the_defect's_time_in_r²SCAN": {"100 °C": "18%", "400 °C": "12%"}}, {"site": "O 165 (In2Ga)", "hydrogen": [{"nearest_O_Å": 1.008, "next_O_Å": 1.6, "between_those_O_Å": 2.6, "nearest_O's_metals": "Ga at 1.96 Å (5 O), In at 2.09 Å (6 O)", "Bader_charge_e": 0.64}], "film's_change": {"furthest_move": "O by 0.64 Å", "move_over_0.5_Å": "1 O", "bonds_broken": "2 In–O", "bonds_made": "1 In–O"}, "over_the_lowest_eV": {"r²SCAN": 0.0, "HSE06": 0.01, "DD-PBE0": 0.05, "HISS": 0.27, "HSE06, relaxed": 0.0}, "share_of_the_defect's_time_in_r²SCAN": {"100 °C": "45%", "400 °C": "30%"}}, {"site": "O 75 (In3)", "hydrogen": [{"nearest_O_Å": 0.98, "next_O_Å": 2.02, "between_those_O_Å": 2.89, "nearest_O's_metals": "In at 2.17 Å (5 O), In at 2.34 Å (6 O), In at 2.59 Å (7 O)", "Bader_charge_e": 0.61}], "film's_change": {"furthest_move": "O by 0.43 Å", "bonds_broken": "1 Ga–O", "bonds_made": "1 In–O"}, "over_the_lowest_eV": {"r²SCAN": 0.04, "HSE06": 0.12, "DD-PBE0": 0.16, "HISS": 0.4, "HSE06, relaxed": 0.13}, "share_of_the_defect's_time_in_r²SCAN": {"100 °C": "32%", "400 °C": "38%"}}, {"site": "O 150 (In2Ga)", "hydrogen": [{"nearest_O_Å": 0.987, "next_O_Å": 1.79, "between_those_O_Å": 2.76, "nearest_O's_metals": "In at 2.14 Å (5 O), In at 2.15 Å (5 O)", "Bader_charge_e": 0.61}], "film's_change": {"furthest_move": "O by 1.16 Å", "move_over_0.5_Å": "9 O and 4 In", "bonds_broken": "6 In–O and 3 Ga–O", "bonds_made": "6 In–O"}, "over_the_lowest_eV": {"r²SCAN": 0.09, "HSE06": 0.0, "DD-PBE0": 0.0, "HISS": 0.0, "HSE06, relaxed": 0.01}, "share_of_the_defect's_time_in_r²SCAN": {"100 °C": "0%", "400 °C": "1%"}}], "lowest_way_across_in_r²SCAN": {"steps": 12, "sites": "O 152 (In2Ga), O 92 (In3), O 83 (In2Ga), O 150 (In2Ga), O 100 (In2Ga), O 158 (In2Ga2), O 152 (In2Ga)"}, "limiting_steps": [{"step": "the proton turns on its O", "top": "a saddle", "sites": ["In2Ga"], "H_moves_Å": 2.48, "film's_change": {"furthest_move": "O by 0.53 Å", "move_over_0.5_Å": "1 O"}, "hydrogen": [{"nearest_O_Å": 0.965, "next_O_Å": 2.17, "between_those_O_Å": 2.94, "nearest_O's_metals": "Ga at 1.88 Å (5 O), In at 2.08 Å (5 O)", "Bader_charge_e": 0.59}], "atoms_within_3.5_Å_of_the_moving_H_xyz": "H 0.00 0.00 0.00; O -0.46 0.29 -0.80; O 0.79 0.93 1.79; O 1.11 -1.93 0.12; In 2.38 -0.37 0.31; In -2.44 -0.06 -0.30; Ga 0.30 1.65 -1.86; O -1.99 0.00 1.80; O 2.12 1.18 -1.37; Ga -0.91 1.49 2.20; O -1.88 -2.12 -0.31; O -1.94 2.59 1.07; O -0.20 3.27 -1.14", "imaginary_wavenumber_cm⁻¹": 431, "over_the_lowest_site_eV": {"r²SCAN": 1.35, "HSE06": 1.5, "DD-PBE0": 1.58, "HISS": 1.98, "HSE06, relaxed": 1.48}, "prefactor_from_r²SCAN's_lowest_site_THz": {"100 °C": 7000.0, "200 °C": 6200.0, "300 °C": 6100.0, "400 °C": 6100.0}, "share_of_the_network's_resistance_in_r²SCAN": {"100 °C": "44%", "400 °C": "3%"}}, {"step": "the film rearranges about the defect", "top": "a saddle", "sites": ["In2Ga"], "H_moves_Å": 0.51, "film's_change": {"furthest_move": "O by 0.98 Å", "move_over_0.5_Å": "4 O, 1 Ga and 1 In", "bonds_broken": "1 In–O and 1 Ga–O", "bonds_made": "3 In–O and 2 Ga–O"}, "hydrogen": [{"nearest_O_Å": 0.98, "next_O_Å": 2.0, "between_those_O_Å": 2.76, "nearest_O's_metals": "Ga at 2.14 Å (4 O), In at 2.24 Å (7 O), In at 2.29 Å (6 O)", "Bader_charge_e": 0.58}], "atoms_within_3.5_Å_of_the_moving_H_xyz": "H 0.00 0.00 0.00; O -0.63 -0.33 -0.67; O 0.92 -0.88 1.55; Ga -0.60 1.59 -1.62; In 0.00 -2.34 0.22; O 1.17 1.27 -1.82; O -1.96 1.86 -0.40; In -2.77 -0.29 -0.01; In -0.73 -0.30 2.72; O -0.08 1.76 2.38; O -1.74 -1.88 1.50; O 1.56 -2.35 -1.29; O -2.56 0.64 2.05; In 1.67 -0.69 -2.87", "imaginary_wavenumber_cm⁻¹": 145, "over_the_lowest_site_eV": {"r²SCAN": 1.1, "HSE06": 1.12, "DD-PBE0": 1.16, "HISS": 1.39, "HSE06, relaxed": 1.12}, "prefactor_from_r²SCAN's_lowest_site_THz": {"100 °C": 4.4, "200 °C": 5.3, "300 °C": 6.0, "400 °C": 6.5}, "share_of_the_network's_resistance_in_r²SCAN": {"100 °C": "29%", "400 °C": "33%"}}, {"step": "the film rearranges about the defect", "top": "a saddle", "sites": ["In2Ga"], "H_moves_Å": 0.29, "film's_change": {"furthest_move": "O by 1.60 Å", "move_over_0.5_Å": "6 O, 2 In and 1 Ga", "bonds_broken": "4 In–O and 3 Ga–O", "bonds_made": "6 In–O"}, "hydrogen": [{"nearest_O_Å": 1.001, "next_O_Å": 1.81, "between_those_O_Å": 2.81, "nearest_O's_metals": "Ga at 1.93 Å (5 O), In at 2.24 Å (6 O), In at 2.28 Å (6 O)", "Bader_charge_e": 0.63}], "atoms_within_3.5_Å_of_the_moving_H_xyz": "H 0.00 0.00 0.00; O -0.09 -0.72 0.69; O 0.03 1.20 -1.36; Ga 1.48 -0.79 1.82; O -1.98 -0.64 -1.48; In -1.17 -2.32 -0.52; O 2.19 0.84 1.29; O -1.13 1.74 1.84; In -1.76 -0.34 2.13; Ga -1.66 1.12 -1.99; In 0.73 2.52 1.37; Ga 1.72 1.92 -1.70; O 0.49 -2.46 -1.94; O 2.31 0.22 -2.18; O 2.58 -1.88 0.24; O 0.35 -0.34 3.39", "imaginary_wavenumber_cm⁻¹": 69, "over_the_lowest_site_eV": {"r²SCAN": 1.09, "HSE06": 1.18, "DD-PBE0": 1.24, "HISS": 1.53, "HSE06, relaxed": 1.17}, "prefactor_from_r²SCAN's_lowest_site_THz": {"100 °C": 19.0, "200 °C": 19.0, "300 °C": 19.0, "400 °C": 19.0}, "share_of_the_network's_resistance_in_r²SCAN": {"100 °C": "6%", "400 °C": "14%"}}, {"step": "the proton turns on its O", "top": "a saddle", "sites": ["In2Ga"], "H_moves_Å": 2.31, "film's_change": {"furthest_move": "O by 0.47 Å"}, "hydrogen": [{"nearest_O_Å": 0.968, "next_O_Å": 2.15, "between_those_O_Å": 2.75, "nearest_O's_metals": "Ga at 1.88 Å (4 O), In at 2.20 Å (5 O)", "Bader_charge_e": 0.59}], "atoms_within_3.5_Å_of_the_moving_H_xyz": "H 0.00 0.00 0.00; O -0.42 0.69 0.54; O -0.63 -2.04 0.25; O 2.13 -0.45 -0.33; Ga 1.00 0.93 1.75; In -1.81 -0.88 -1.14; O -0.11 -0.85 -2.45; In 1.24 -2.34 -0.52; In -2.34 1.11 1.52; O 1.72 2.40 0.95; O 2.10 -0.40 2.31; O -2.45 0.97 -1.88; Ga 2.78 0.36 -1.80; O -3.30 -0.49 0.40; O -0.10 1.34 3.19", "imaginary_wavenumber_cm⁻¹": 531, "over_the_lowest_site_eV": {"r²SCAN": 1.24, "HSE06": 1.3, "DD-PBE0": 1.35, "HISS": 1.61, "HSE06, relaxed": 1.3}, "prefactor_from_r²SCAN's_lowest_site_THz": {"100 °C": 18.0, "200 °C": 18.0, "300 °C": 19.0, "400 °C": 19.0}, "share_of_the_network's_resistance_in_r²SCAN": {"100 °C": "7%", "400 °C": "6%"}, "sets_the_barrier_in": ["r²SCAN"]}, {"step": "the film rearranges about the defect", "top": "a saddle", "sites": ["In2Ga"], "H_moves_Å": 0.11, "film's_change": {"furthest_move": "In by 1.16 Å", "move_over_0.5_Å": "1 In", "bonds_broken": "1 In–O", "bonds_made": "3 In–O"}, "hydrogen": [{"nearest_O_Å": 1.021, "next_O_Å": 1.49, "between_those_O_Å": 2.47, "nearest_O's_metals": "Ga at 1.87 Å (4 O), In at 2.16 Å (5 O), In at 2.53 Å (6 O)", "Bader_charge_e": 0.61}], "atoms_within_3.5_Å_of_the_moving_H_xyz": "H 0.00 0.00 0.00; O -0.08 1.02 -0.02; O -0.17 -1.43 -0.38; In -1.33 -0.23 -1.83; Ga 1.40 1.51 1.02; In -1.22 -1.86 1.40; In 1.69 -1.71 -1.23; In -1.91 1.70 0.91; O -2.74 -0.10 -0.11; O 2.63 0.14 -1.04; O 2.53 0.20 1.59; O 0.16 -1.06 2.83; O 0.33 -0.26 -3.16; O 0.37 1.97 2.51; O -2.23 0.55 2.59", "imaginary_wavenumber_cm⁻¹": 82, "over_the_lowest_site_eV": {"r²SCAN": 1.18, "HSE06": 1.31, "DD-PBE0": 1.38, "HISS": 1.76, "HSE06, relaxed": 1.31}, "prefactor_from_r²SCAN's_lowest_site_THz": {"100 °C": 6.7, "200 °C": 6.0, "300 °C": 5.5, "400 °C": 5.2}, "share_of_the_network's_resistance_in_r²SCAN": {"100 °C": "2%", "400 °C": "3%"}, "sets_the_barrier_in": ["HSE06", "DD-PBE0", "HSE06, relaxed"]}, {"step": "the proton turns on its O", "top": "a saddle", "sites": ["In3"], "H_moves_Å": 2.31, "film's_change": {"furthest_move": "O by 0.61 Å", "move_over_0.5_Å": "1 O", "bonds_made": "1 In–O"}, "hydrogen": [{"nearest_O_Å": 0.972, "next_O_Å": 2.21, "between_those_O_Å": 2.95, "nearest_O's_metals": "In at 2.12 Å (5 O), In at 2.36 Å (7 O)", "Bader_charge_e": 0.57}], "atoms_within_3.5_Å_of_the_moving_H_xyz": "H 0.00 0.00 0.00; O -0.53 -0.03 -0.81; O -0.47 0.67 2.06; In 1.11 0.13 -2.14; In -2.31 0.31 0.70; O 2.63 -0.42 -0.80; O 1.89 1.90 0.77; Ga 1.36 0.98 2.24; O -0.18 -2.63 0.99; O -0.80 2.78 -0.95; Ga 0.73 3.10 0.00; O 2.05 1.97 -1.81; O -3.08 -1.36 -0.41; In -1.79 1.65 -2.45; O 2.49 -0.46 2.39", "imaginary_wavenumber_cm⁻¹": 243, "over_the_lowest_site_eV": {"r²SCAN": 1.08, "HSE06": 1.28, "DD-PBE0": 1.35, "HISS": 1.8, "HSE06, relaxed": 1.28}, "prefactor_from_r²SCAN's_lowest_site_THz": {"100 °C": 87.0, "200 °C": 74.0, "300 °C": 69.0, "400 °C": 67.0}, "share_of_the_network's_resistance_in_r²SCAN": {"100 °C": "0%", "400 °C": "0%"}, "sets_the_barrier_in": ["HISS"]}], "long-range_barrier_eV": {"r²SCAN": 1.24, "HSE06": 1.31, "DD-PBE0": 1.38, "HISS": 1.8, "HSE06, relaxed": 1.31}, "its_range_across_methods": {"eV": 0.56, "percent_of_their_mean": 40}, "that_barrier_plus_the_lowest_site's_formation_energy_eV": {"r²SCAN": -0.04, "HSE06": 0.13, "DD-PBE0": 0.53, "HISS": 0.66, "HSE06, relaxed": 0.16}, "level_(+1/−1)_between_the_lowest_forms,_with_H⁻_alone_at_−1,_from_the_conduction_edge_eV": {"r²SCAN": 1.14, "HSE06": 1.01, "DD-PBE0": 0.63, "HISS": 0.75, "HSE06, relaxed": 0.96}, "that_level_with_the_lower_of_H⁻_and_a_hydroxyl_beside_two_trapped_electrons_eV": {"r²SCAN": 0.9, "HSE06": 0.75, "DD-PBE0": 0.39, "HISS": 0.55, "HSE06, relaxed": 0.69}, "methods_agree_on_that_one's_sign": true, "diffusivity": {"100 °C": {"log10_of_D_in_cm²/s": {"r²SCAN": -17.6, "HSE06": -19.0, "DD-PBE0": -19.5, "HISS": -24.0, "HSE06, relaxed": -19.0}, "range_in_decades": 6.3, "log10_of_D_at_the_edge": "the same", "proton's_over_deuteron's_in_r²SCAN": 1.3}, "200 °C": {"log10_of_D_in_cm²/s": {"r²SCAN": -14.3, "HSE06": -15.1, "DD-PBE0": -15.5, "HISS": -18.8, "HSE06, relaxed": -15.1}, "range_in_decades": 4.5, "log10_of_D_at_the_edge": "the same", "proton's_over_deuteron's_in_r²SCAN": 1.3}, "300 °C": {"log10_of_D_in_cm²/s": {"r²SCAN": -12.2, "HSE06": -12.8, "DD-PBE0": -13.0, "HISS": -15.5, "HSE06, relaxed": -12.8}, "range_in_decades": 3.3, "log10_of_D_at_the_edge": "the same", "proton's_over_deuteron's_in_r²SCAN": 1.3}, "400 °C": {"log10_of_D_in_cm²/s": {"r²SCAN": -10.8, "HSE06": -11.1, "DD-PBE0": -11.4, "HISS": -13.2, "HSE06, relaxed": -11.1}, "range_in_decades": 2.5, "log10_of_D_at_the_edge": "the same", "proton's_over_deuteron's_in_r²SCAN": 1.3}}, "Arrhenius_fit_of_D": {"activation_energy_eV": {"r²SCAN": 1.14, "HSE06": 1.31, "DD-PBE0": 1.35, "HISS": 1.79, "HSE06, relaxed": 1.3}, "log10_of_D0_in_cm²/s": {"r²SCAN": -2.2, "HSE06": -1.3, "DD-PBE0": -1.2, "HISS": 0.2, "HSE06, relaxed": -1.3}}, "notes": ["In the search, the defect was undone at 71 minima of charge +1, and the film gained under 0.05 eV at each.", "Of the minima that the fit picked, 1 was passed over for a likely gain of the film's, which wasn't added back.", "At 2 of the converged sites and tops the run in relaxed HSE06 failed or moved away, so the HSE06 single point stands in, plus the others' mean change on relaxing."], "run_times": ["rough r²SCAN relaxations of a search, in our DFT code, 17 runs (180 atoms): 29 to 136 s each on 8 vCPUs (AMD EPYC, Intel Xeon).", "rough r²SCAN searches for saddles, from guesses or nudged elastic bands, with their descents, in our DFT code, 120 runs (181 atoms): 32 to 208 s each on one H200.", "rough r²SCAN relaxations of a search, in our DFT code, 61 runs (180 atoms): 7 to 25 s each on one H200.", "rough r²SCAN searches for saddles, from guesses or nudged elastic bands, with their descents, in our DFT code, 14 runs (181 atoms): 62 to 1,303 s each on 8 vCPUs (AMD EPYC, Intel Xeon).", "r²SCAN relaxation and single point, in our DFT code, 7 runs (181 atoms): 12 to 16 s each on one H200.", "single points in HSE06, DD-PBE0, HISS, with the search for lower states, in our DFT code, 19 runs (181 atoms): 38 to 65 s each on one H200.", "HSE06 relaxation and single point, in our DFT code, 7 runs (181 atoms): 22 to 36 s each on one H200.", "the whole cell's rough r²SCAN force constants, by finite differences, in our DFT code, 19 runs (181 atoms): 133 to 189 s each on one H200.", "r²SCAN saddle search and single point, in our DFT code, 12 runs (181 atoms): 13 to 26 s each on one H200.", "HSE06 saddle search and single point, in our DFT code, 11 runs (181 atoms): 28 to 87 s each on one H200.", "the molecule H₂ in each method, in our DFT code (2 atoms): 149 s on 8 vCPUs (AMD EPYC).", "r²SCAN saddle search and single point, in our DFT code, 11 runs (181 atoms): 224 to 486 s each on 8 vCPUs (AMD EPYC, Intel Xeon).", "single points in HSE06, DD-PBE0, HISS, with the search for lower states, in our DFT code, 11 runs (181 atoms): 43 to 54 s each on one H100.", "HSE06 saddle search and single point, in our DFT code, 11 runs (181 atoms): 29 to 45 s each on one H100.", "the whole cell's rough r²SCAN force constants, by finite differences, in our DFT code, 11 runs (181 atoms): 151 to 196 s each on one H100."]}